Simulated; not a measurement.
{"material": "I4₁/amd Sn(100) on Pmmn RuB₂(001)", "family": "joints between two conductors", "design": {"substrate": "RuB2", "film": "Sn", "fit": 1}, "method": "One abrupt interface between two stoichiometric slabs in vacuum, at 0 K, with the film strained to the substrate. Indices are on the axes of each space group's standard setting. Each crystal was relaxed beforehand in r²SCAN+rVV10 in VASP. The learned potential PET-MAD ranked its faces and endings, and with D3 chose the arrangement, and but for magnetic metals and some other magnets set the film's thinning and inner displacements and each slab's far face, which DFT holds as they are. r²SCAN+rVV10 in our DFT code (PAW, 480 eV, dipole correction) relaxed up to 6 Å on each side of the interface, and the same atoms of each slab alone, for up to three pairs of endings. The values are those of the pair with the highest work of separation less the cost of its two cuts, which is the potential's less what the bare slabs gain in DFT.", "check_against_measurements": {"summary": "The works were compared with published values for 30 pairs. The 6 pairs of solid elements, whose values rest on estimated surface energies, were 0.27 J/m² off (root mean square), but the 24 of a metal on a carbide, nitride or boride, mostly measured as liquid drops and then raised by 28% (the median by which the solid metals' calculated surface energies exceed their liquids' measured surface tensions), were 1.3 J/m² too high on average, and their differences hardly beat predicting none (1.15 against 1.26 J/m²). The work functions of 41 faces, nearly all of elements, were 0.31 eV off, and 0.11 eV too low on average. Works between other compounds, and the distance, are unchecked. About a fifth of the library was added after this comparison: most of its magnets, ordered alloys and semimetals, every crystal of over 24 atoms, and those with Pr, Nd or a noble gas.", "properties": {"work of separation": {"bar": "missed, with an error in a change of 1.18 J/m², against a bar of 0.45 and 1.44 for predicting no change", "least_change_taken_as_resolved": "1.45 J/m²"}, "contact potential": {"bar": "missed, with an error in a change of 0.41 eV, against a bar of 0.30 and 0.82 for predicting no change", "least_change_taken_as_resolved": "0.45 eV"}}}, "warnings": ["Nothing tests how far the two crystals would react in time, or whether this interface could be grown. Other faces, endings or oxygen contents can give very different values."], "substrate": {"formula": "RuB2", "space_group": "Pmmn", "lattice_lengths_A": [2.861, 4.645, 4.038], "face": "(001)", "cells_in_the_ending": 1, "outer_planes_before_relaxing": "Ru, B₂ at 0.8 Å, B₂ at 2.0 Å, Ru at 2.8 Å", "on_the_relaxed_bare_face": "each element's outermost atom lies at a depth of 0.0 Å for Ru and 0.7 Å for B", "bare_work_function_eV": 3.6}, "film": {"formula": "Sn", "space_group": "I4_1/amd", "lattice_lengths_A": [5.836, 5.836, 3.185], "face": "(100)", "cells_in_the_ending": 1, "outer_planes_before_relaxing": "Sn₂, Sn₂ at 2.9 Å", "note": "The lattice lengths are the unstrained crystal's, and the bare levels the strained film's.", "bare_work_function_eV": 4.04}, "fit": "3 cells of Sn(100) on 4 of RuB₂(001), with [010] along [100], in 53.2 Å² and 96 atoms; the film is strained by −2.0% and −2.8% in the plane and +1.7% along its normal", "values": {"work_of_separation_J_per_m2": 2.87, "shortest_distance_across_A": 2.4, "contact_potential_eV": 0.44}, "standard_errors": {}, "definitions": {"work_of_separation_J_per_m2": "The energy to part the interface into two relaxed slabs, with the film still strained.", "shortest_distance_across_A": "The shortest distance between an atom of the substrate and one of the film.", "contact_potential_eV": "The film's work function less the substrate's, on the bare faces that join."}, "search": ["the learned potential PET-MAD, with D3's dispersion, relaxed 32 placings, and has a work of separation of 2.91 J/m² for this one", "RuB₂ ends, before relaxing and in one cell of its face, in Ru, B₂ at 0.8 Å, B₂ at 2.0 Å, Ru at 2.8 Å", "Sn ends, before relaxing and in one cell of its face, in Sn₂, Sn₂ at 2.9 Å"], "other_endings": [], "bonding": "shortest distance across 2.40 Å (Sn–B, the film's atom first); contacts within 1.17 times their covalent radii and 0.7 Å of both atoms' shortest: Sn–B 7.5 per nm² at 2.40 Å, Sn–Ru 30.1 per nm² at 2.75–3.05 Å", "structure": {"cell_A": [[5.722, 0.0, 0.0], [0.0, 9.29, 0.0], [0.0, 0.0, 35.84]], "symbols": "Ru B B B B Ru Ru B B B B Ru Ru B B B B Ru Ru B B B B Ru Ru B B B B Ru Ru B B B B Ru Ru B B B B Ru Ru B B B B Ru Ru B B B B Ru Ru B B B B Ru Ru B B B B Ru Ru B B B B Ru Sn Sn Sn Sn Sn Sn Sn Sn Sn Sn Sn Sn Sn Sn Sn Sn Sn Sn Sn Sn Sn Sn Sn Sn", "substrate_atoms": 72, "positions_from_the_learned_potential_A": [[1.43, 2.32, 7.0], [5.72, 0.85, 7.67], [5.72, 3.8, 7.67], [1.43, 1.39, 8.83], [1.43, 3.26, 8.83], [0.0, 0.0, 9.71], [1.43, 2.32, 10.89], [0.0, 0.91, 11.75], [0.0, 3.74, 11.75], [1.43, 1.42, 12.86], [1.43, 3.23, 12.86], [0.0, 9.29, 13.71], [1.42, 2.32, 14.9], [5.7, 0.92, 15.78], [5.7, 3.72, 15.79], [1.42, 1.43, 16.87], [1.42, 3.21, 16.88], [5.71, 9.29, 17.7], [1.43, 6.97, 7.0], [5.72, 5.49, 7.67], [5.72, 8.44, 7.67], [1.43, 6.03, 8.83], [1.43, 7.9, 8.83], [0.0, 4.65, 9.71], [1.43, 6.97, 10.89], [0.0, 5.55, 11.75], [0.0, 8.38, 11.75], [1.43, 6.06, 12.86], [1.43, 7.87, 12.86], [0.0, 4.64, 13.71], [1.42, 6.97, 14.88], [0.0, 5.57, 15.79], [0.0, 8.37, 15.78], [1.42, 6.12, 16.92], [1.42, 7.81, 16.92], [5.71, 4.64, 17.71], [4.29, 2.32, 7.0], [2.86, 0.85, 7.67], [2.86, 3.8, 7.67], [4.29, 1.39, 8.83], [4.29, 3.26, 8.83], [2.86, 0.0, 9.71], [4.29, 2.32, 10.89], [2.86, 0.91, 11.75], [2.86, 3.74, 11.75], [4.29, 1.42, 12.86], [4.29, 3.23, 12.86], [2.86, 9.29, 13.71], [4.28, 2.32, 14.88], [2.86, 0.92, 15.78], [2.86, 3.72, 15.79], [4.28, 1.48, 16.92], [4.28, 3.17, 16.92], [2.85, 9.29, 17.7], [4.29, 6.97, 7.0], [2.86, 5.49, 7.67], [2.86, 8.44, 7.67], [4.29, 6.03, 8.83], [4.29, 7.9, 8.83], [2.86, 4.65, 9.71], [4.29, 6.97, 10.89], [2.86, 5.55, 11.75], [2.86, 8.38, 11.75], [4.29, 6.06, 12.86], [4.29, 7.87, 12.86], [2.86, 4.64, 13.71], [4.28, 6.97, 14.9], [2.84, 5.56, 15.79], [2.84, 8.37, 15.78], [4.28, 6.08, 16.87], [4.28, 7.85, 16.87], [2.85, 4.64, 17.71], [1.43, 8.72, 28.84], [4.29, 6.77, 28.84], [4.29, 7.18, 25.87], [1.43, 8.32, 25.87], [1.43, 8.79, 22.84], [4.29, 6.76, 22.91], [4.29, 6.98, 19.13], [1.43, 8.38, 19.93], [1.43, 2.53, 28.84], [4.29, 0.58, 28.84], [4.29, 0.99, 25.87], [1.43, 2.12, 25.87], [1.43, 2.54, 22.91], [4.29, 0.51, 22.84], [4.29, 0.9, 19.93], [1.43, 2.31, 19.13], [1.43, 5.63, 28.84], [4.29, 3.67, 28.84], [4.29, 4.09, 25.87], [1.43, 5.22, 25.87], [1.43, 5.62, 22.89], [4.29, 3.67, 22.89], [4.29, 3.77, 19.95], [1.43, 5.51, 19.96]], "relaxed_positions_A": [[1.43, 2.32, 7.0], [5.72, 0.85, 7.67], [5.72, 3.8, 7.67], [1.43, 1.39, 8.83], [1.43, 3.26, 8.83], [0.0, 0.0, 9.71], [1.43, 2.32, 10.89], [0.0, 0.91, 11.75], [0.0, 3.74, 11.75], [1.43, 1.42, 12.86], [1.43, 3.23, 12.86], [-0.0, 9.29, 13.72], [1.43, 2.32, 14.91], [5.7, 0.92, 15.79], [5.7, 3.73, 15.79], [1.43, 1.43, 16.86], [1.43, 3.22, 16.87], [5.72, 9.29, 17.73], [1.43, 6.97, 7.0], [5.72, 5.49, 7.67], [5.72, 8.44, 7.67], [1.43, 6.03, 8.83], [1.43, 7.9, 8.83], [0.0, 4.65, 9.71], [1.43, 6.97, 10.89], [0.0, 5.55, 11.75], [0.0, 8.38, 11.75], [1.43, 6.06, 12.86], [1.43, 7.87, 12.86], [-0.0, 4.64, 13.72], [1.43, 6.97, 14.89], [0.02, 5.56, 15.79], [0.02, 8.37, 15.79], [1.43, 6.13, 16.94], [1.43, 7.81, 16.94], [5.72, 4.65, 17.73], [4.29, 2.32, 7.0], [2.86, 0.85, 7.67], [2.86, 3.8, 7.67], [4.29, 1.39, 8.83], [4.29, 3.26, 8.83], [2.86, 0.0, 9.71], [4.29, 2.32, 10.89], [2.86, 0.91, 11.75], [2.86, 3.74, 11.75], [4.29, 1.42, 12.86], [4.29, 3.23, 12.86], [2.86, 9.29, 13.72], [4.29, 2.32, 14.89], [2.88, 0.92, 15.79], [2.88, 3.73, 15.79], [4.29, 1.48, 16.94], [4.29, 3.16, 16.94], [2.86, 9.29, 17.73], [4.29, 6.97, 7.0], [2.86, 5.49, 7.67], [2.86, 8.44, 7.67], [4.29, 6.03, 8.83], [4.29, 7.9, 8.83], [2.86, 4.65, 9.71], [4.29, 6.97, 10.89], [2.86, 5.55, 11.75], [2.86, 8.38, 11.75], [4.29, 6.06, 12.86], [4.29, 7.87, 12.86], [2.86, 4.64, 13.72], [4.29, 6.97, 14.91], [2.84, 5.56, 15.79], [2.84, 8.37, 15.79], [4.29, 6.08, 16.87], [4.29, 7.86, 16.86], [2.86, 4.64, 17.73], [1.43, 8.72, 28.72], [4.29, 6.76, 28.72], [4.29, 7.18, 25.75], [1.43, 8.31, 25.75], [1.43, 8.78, 22.76], [4.29, 6.75, 22.62], [4.29, 6.97, 19.09], [1.43, 8.37, 19.89], [1.43, 2.53, 28.72], [4.29, 0.57, 28.72], [4.29, 0.98, 25.75], [1.43, 2.12, 25.75], [1.43, 2.54, 22.62], [4.29, 0.51, 22.76], [4.29, 0.92, 19.89], [1.43, 2.32, 19.09], [1.43, 5.62, 28.72], [4.29, 3.67, 28.72], [4.29, 4.08, 25.75], [1.43, 5.21, 25.75], [1.43, 5.65, 22.79], [4.29, 3.64, 22.79], [4.29, 3.74, 19.91], [1.43, 5.55, 19.91]], "largest_force_eV_per_A": 0.025}, "run_times": ["structure search with the learned potential PET-MAD and D3 (96 atoms): 220 s on 16 vCPUs (AMD EPYC).", "r²SCAN+rVV10 relaxation of a slab in our DFT code, 3 runs (24 to 96 atoms): 54 to 139 s each on 16 vCPUs (AMD EPYC).", "r²SCAN+rVV10 single point of a slab in our DFT code, 3 runs (24 to 96 atoms): 54 to 112 s each on 16 vCPUs (AMD EPYC, Intel Xeon)."]}